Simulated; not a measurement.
{"formula": "MgPd2Al", "space_group": "P4/mmm", "property": "orbital make-up of the electronic states", "method": {"name": "r²SCAN, with Löwdin's projections of the states", "program": "our DFT code", "known_error": "In our tests on 61 crystals, our DFT code and VASP agreed within 0.05 eV on a centre and 1 point on a share nine times in ten, but another choice of orbitals often changes a share by 10 to 60% of itself, and typically moves a centre by 0.1 eV, or by 0.3 for an early metal's d and 0.7 for a metal's p."}, "notes": ["Our DFT code projects the states on free atoms' orbitals, made orthogonal by Löwdin's method, and our own script averages over energy, so counts and shares are approximate.", "A shell's centre is the mean energy of the middle 80% of its filled states, over all its element's atoms, and its marks are the means around their 10% and 90% points. Its count includes its share of the bonds, so a formally empty shell has one too.", "Energies are from the Fermi level, and states are counted down to −12 eV, or −17 for Al 3p. A shell may have gaps between its marks, so its centre is a mean and needn't be a level. Weight in a distant band can pull a mark far out, and the centre too.", "Densities of states are of both spins, and are converged to about 5%, except beside narrow peaks and in dips. Those at the Fermi level are averaged over about 0.1 eV, so beside a steep edge they take in its tail."], "caution": "Some of these results are doubtful; see the notes after them.", "structure": {"cell": {"a": 3.042, "c": 6.486}, "sites": [["Mg", "1a", 0, 0, 0], ["Pd", "2h", 0.5, 0.5, 0.2718], ["Al", "1b", 0, 0, 0.5]], "relaxed_in": "r²SCAN", "starting_structure": "a calculated one from the Alexandria database"}, "values": {"filled_shells": {"Pd 4d": {"electrons_per_atom": 9.5, "centre_eV": -3.7, "lower_mark_eV": -5.3, "upper_mark_eV": -2.3}, "Al 3p": {"electrons_per_atom": 2.3, "centre_eV": -3.95, "lower_mark_eV": -7.3, "upper_mark_eV": -0.6}}, "states_at_the_fermi_level_per_eV_per_atom": 0.35, "mean_states_per_eV_per_atom_in_ranges_from_the_fermi_level": {"−1.5 to 0 eV": 0.3, "−0.3 to 0 eV": 0.39, "0 to 0.3 eV": 0.32, "0 to 1.5 eV": 0.28}, "shares_at_the_fermi_level_percent": {"Pd 4d": 31, "Al 3p": 26, "the rest": 43}, "states_at_the_fermi_level_per_eV_per_atom_of_its_element": {"Pd 4d": 0.22, "Al 3p": 0.37}}, "ground_state": {"method": "r²SCAN", "program": "our DFT code", "energy_above_hull_meV_per_atom": 0, "magnetic_order": "none"}, "notes_on_the_results": {"notes": ["Within 1.5 eV of the Fermi level the density of states, per eV and atom and averaged over about 0.1 eV, is highest (0.40) at −0.25 eV. Within 1.5 eV of the Fermi level it is lowest (0.16) at −1.40 eV.", "The rest of the states lies in shells that aren't named, such as most elements' outer s, or in no orbital, as between the atoms. At the Fermi level it is so large that the named shells are a poor description. Most metals' empty p shells aren't projected on, so their neighbours' counts and shares take in part of that weight.", "The remaining notes are on the crystal's structure and ground state.", "Learned potentials relaxed some other structures of this formula and put them higher, and DFT didn't calculate them, so one may still be lower."]}, "run_times": {"this_property": ["Our DFT code, r²SCAN single point with density of states (4 atoms, 864 k-points, 4,840-point k-mesh for the density of states): 16 s on 4 vCPUs (AMD EPYC)."]}}